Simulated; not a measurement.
{"formula": "K2Cu3RuF12", "space_group": "R-3m", "property": "electric field gradients and quadrupole couplings", "method": {"name": "r²SCAN+U (U = 3 eV on Cu)", "program": "dft", "known_error": "In our tests on 74 crystals, none a known magnet or with a U, 83 quadrupole couplings lay typically 10% from the measured ones, but small ones can be far off, and in four salts with nearly degenerate d orbitals Fe's Mössbauer splittings were mostly 1.6 to 3 times too large."}, "notes": ["The gradients are for atoms at rest. Vzz is the tensor's principal value of largest size. A coupling is the size of eQVzz/h, for the isotope's tabulated quadrupole moment Q (Stone, IAEA, INDC(NDS)-0833, 2021). A site's number counts its element's sites in the structure's order.", "The remaining notes are on the crystal's structure and ground state.", "r²SCAN+U can choose the wrong magnetic order, or give one to a crystal that really has none.", "Where Cu is beyond divalent, the gap and the moments can be false: r²SCAN with a U gave both to LaCuO₃, whose films are paramagnetic metals (Wang et al., arXiv:2504.07369, 2025)."], "caution": "The crystal's structure or ground state is in some doubt; see the notes after the results.", "structure": {"cell": {"a": 6.974, "c": 19.692}, "sites": [["K", "6c", 0, 0, 0.4006], ["Cu", "9d", 0.5, 0, 0.5], ["Ru", "3a", 0, 0, 0], ["F", "18h", 0.1344, 0.8656, 0.9476], ["F", "18h", 0.1346, 0.8654, 0.1895]], "relaxed_in": "r²SCAN+U (U = 3 eV on Cu)", "starting_structure": "a calculated one from the Alexandria database"}, "values": {"sites": {"K": {"Vzz_1e21_V_per_m2": 0.4, "asymmetry": 0.03, "isotope": "39K", "quadrupole_coupling_size_MHz": 0.581, "highest_NQR_line_MHz": 0.291}, "Cu": {"Vzz_1e21_V_per_m2": -22.1, "asymmetry": 0.1, "isotope": "63Cu", "quadrupole_coupling_size_MHz": 118, "highest_NQR_line_MHz": 58.9}, "Ru": {"Vzz_1e21_V_per_m2": -24.1, "asymmetry": 0.09, "isotope": "101Ru", "quadrupole_coupling_size_MHz": 268, "highest_NQR_line_MHz": 80.1}, "F1": {"Vzz_1e21_V_per_m2": 12.7, "asymmetry": 0.08}, "F2": {"Vzz_1e21_V_per_m2": 10.6, "asymmetry": 0.65}}}, "ground_state": {"method": "r²SCAN+U", "program": "dft", "energy_above_hull_meV_per_atom": 41, "magnetic_order": "ferrimagnetic", "kind_of_order_is_decided_in_this_method": false}, "notes_on_the_results": {"notes": ["Among the atoms of Cu, Vzz lies along 3 different directions.", "By Löwdin's projections, Cu's d orbitals hold 9.15 electrons, and dxy + dx²−y² − (dxz + dyz)/2 − dz² is −0.77, with z along the axis of Vzz. These counts move charge from anions to cations, so they compare only between sites with like neighbours, and to about 0.03 electron. A positive imbalance makes Vzz more positive, but uneven p orbitals, which aren't counted, often outweigh it.", "The gradients are those of the magnetic state, whose order, uneven filling of the orbitals or slight distortion can give a site a gradient or an asymmetry that the structure's symmetry forbids. Where it makes a site's atoms differ, the largest is given. Vzz runs from +10.0 to +10.6 at F2. An NQR line leaves out the hyperfine field of that order, which would split it.", "The remaining notes are on the crystal's structure and ground state.", "The magnetic order is undecided, since the lowest states are too close to rank with confidence.", "The electrons with a U may settle in several states, and this is the lowest that a search found in this cell.", "The crystal has moments on Ru, which has no U, and in our tests on such compounds the gap in r²SCAN+U was typically a third of HSE06's.", "The ground state leaves out spin–orbit coupling, which is strong on Ru, and can change or remove the moments, and with them the order and any gap."]}, "run_times": {"this_property": ["r²SCAN+U single point with electric field gradients (18 atoms, 200 k-points, spin-polarised): 6.5 min on 16 vCPUs (Intel Xeon).", "r²SCAN+U single point (18 atoms, 200 k-points, spin-polarised): 5.1 min on 16 vCPUs (Intel Xeon).", "Together these used 3.1 vCPU-hours."]}}